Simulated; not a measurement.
{"formula": "Cu2ZnGeS4", "space_group": "I-42m", "property": "point defect", "of": {"defect": "Ge on Zn's site"}, "method": {"name": "HSE06 supercell at one k-point, with the atoms held where r²SCAN left them after a search in PBEsol, and corrected for its size", "program": "VASP 6.6.1, with our DFT code for the band gap and the permittivities, our DFT code for the step to the valence-band top, and pydefect 0.10.1 for the correction", "known_error": "This sort of defect wasn't checked systematically, but donors' levels deeper than 0.1 eV were 0.3 eV from measured ones on average, and anion vacancies' 0.5 eV. Any check of this hybrid's levels against measurement, here or in the notes, used r²SCAN's step from the supercell's highest filled level to the valence-band top. None was repeated with the hybrid's own step, which is used here. That step is calculated in our DFT code, and is taken to be the same in VASP."}, "notes": ["Charges from +2 to 0 were calculated, in a supercell of 48 atoms whose images lie 9.9 Å apart. There, at one mean-value k-point, away from Γ, VASP relaxed eight defect structures with PBEsol, and then, with r²SCAN, the best at each charge that the defect held. A relaxation stops, often at its first step in the second functional, once it is predicted to gain under 4 meV more in the first or 8 meV in the second, and that gain is counted. One that runs out of steps may have up to 50 meV left. The size correction (after Kumagai and Oba) uses a static permittivity of 10.0 to 10.7 by axis.", "Only the nearest neighbours are listed, so longer bonds may be left out.", "The remaining notes are on the crystal's structure and ground state.", "r²SCAN puts Cu's and Ag's filled d levels too high, so such a compound's gap is typically 0.6 to 1.1 eV too narrow, and can close."], "caution": "Some of these results are doubtful; see the notes after them.", "values": {"host_band_gap_eV": 1.64, "stable_charges": [2, 1, 0], "further_charges_may_be_stable": true, "transition_levels": [{"charges": "+2/+1", "above_valence_band_eV": 0.32, "below_conduction_band_eV": 1.32}, {"charges": "+1/0", "above_valence_band_eV": 0.43, "below_conduction_band_eV": 1.21}]}, "structure": {"cell": {"a": 5.28, "c": 10.626}, "sites": [["Cu", "4d", 0, 0.5, 0.25], ["Zn", "2a", 0, 0, 0], ["Ge", "2b", 0, 0, 0.5], ["S", "8i", 0.2422, 0.2422, 0.373]], "relaxed_in": "r²SCAN", "starting_structure": "a calculated one from the Materials Project"}, "ground_state": {"method": "r²SCAN", "program": "our DFT code", "energy_above_hull_meV_per_atom": 0, "magnetic_order": "none"}, "notes_on_the_results": {"notes": ["VASP then ran HSE06 on three of the defect's structures and on the perfect cell, with the atoms held. Those are the states that were stable in r²SCAN or might become so, and the hybrid hasn't tested any other charge. The valence-band top is the perfect cell's highest level, moved by HSE06's own step from its k-point to the true top, and the gap of 1.6 eV is HSE06's by our DFT code. The step from the perfect cell's highest filled level to the valence-band top is 0.36 eV, by two HSE06 runs in our DFT code on r²SCAN's structures: the perfect supercell at its one k-point, and the crystal's own cell on a k-mesh. Having only one k-point shifts that level, usually downwards through the exact exchange, and counting the step from it cancels that error.", "As the Fermi level rises through the gap, the defect's charge goes from +2 to +1, then 0. (+2/+1) lies 0.32 eV above the valence-band top and 1.32 eV below the conduction-band bottom. (+1/0) lies 0.43 eV above the valence-band top and 1.21 eV below the conduction-band bottom. No negative state was found to be stable in the gap.", "Counting from the valence-band top, the study from r²SCAN's energies, in the same gap, has (+2/+1) at 0.38 eV; (+1/0) at 0.62 eV.", "At a charge of +2, it has 4 S at 2.32 Å, where Zn had 4 S at 2.35 Å. At a charge of +1, with one unpaired electron and 76% of the atoms' spin on one Ge and four S, it has 4 S at 2.47 Å, where Zn had 4 S at 2.35 Å. At a charge of 0, it has 4 S at 2.57 Å, where Zn had 4 S at 2.35 Å.", "No run was made at a negative charge, since the search stops where PBEsol shows no level of the defect's own for more electrons, so such a state isn't ruled out.", "The charge +1 is stable by only 0.05 eV, which is within this method's error, so it may not be stable at all.", "Another form of this crystal is 5 meV per atom lower, so this one may be unstable to a distortion that this supercell can't hold."]}, "run_times": {"this_property": ["Our DFT code, r²SCAN single point (8 atoms, 75 k-points): 4 s on 4 vCPUs (AMD EPYC).", "Our DFT code, HSE06 single point with band energies (8 atoms, 5×5×5 k-mesh, bands at 1 k-point): 28 s on 16 vCPUs (AMD EPYC).", "Our DFT code, r²SCAN single point with band energies (8 atoms, 147 k-points, bands at 4 k-points): 6 s on 4 vCPUs (AMD EPYC).", "Our DFT code, r²SCAN DFPT Γ-point phonons, permittivity and Born charges with their ground state (8 atoms, 245 k-points, 2,400-point non-uniform k-mesh for the field's response in a reduced basis): 9.8 min on 16 vCPUs (AMD EPYC).", "pydefect, finite-size charge corrections, 8 runs: 2 to 3 s each on 4 vCPUs, summing to 18 s.", "Our DFT code, HSE06 single point of the perfect supercell for the step to the valence-band top (48 atoms, 1 k-point): 35 s on 16 vCPUs (Intel Xeon).", "Our DFT code, HSE06 single point with band edges for the step to the valence-band top (8 atoms, 180 k-points): 59 s on 16 vCPUs (Intel Xeon).", "Its runs, timed or not, include those on the perfect crystal, and the semilocal search for the defect's structures."]}}